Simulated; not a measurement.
{"formula": "Ta2Ga3Al", "space_group": "C2/m", "property": "plasma frequency and Fermi velocity", "method": {"name": "r²SCAN", "program": "The DFT code and BoltzTraP2 26.3.1", "known_error": "In our tests on 28 metals, its plasma frequencies missed the measured ones by 13% in the median and were mostly too high, most of all in the magnets Fe and FeSn, at 1.7 and 2.6 times the measured."}, "notes": ["BoltzTraP2 interpolated the bands from 749 irreducible k-points. The sums over the Fermi surface are at 300 K, without spin–orbit coupling. The plasma frequency is Drude's, unscreened. All electrons are taken to have one mean free path λ, which isn't calculated. Correlations that make electrons heavier are left out."], "structure": {"cell": {"a": 12.27, "b": 3.787, "c": 10.62, "beta": 124.02}, "sites": [["Ta", "4i", 0.007, 0, 0.3675], ["Ta", "4i", 0.3122, 0, 0.6296], ["Ga", "4i", 0.0677, 0, 0.1419], ["Ga", "4i", 0.26, 0, 0.8595], ["Ga", "4i", 0.4057, 0, 0.1415], ["Al", "4i", 0.3619, 0, 0.398]], "relaxed_in": "r²SCAN", "starting_structure": "a calculated one from the Alexandria database"}, "values": {"plasma_frequency_eV": 3.35, "rms_fermi_velocity_1e5_m_per_s": 5.05, "resistivity_times_mean_free_path_1e-16_ohm_m2": 23.8, "lowest_plasma_frequency_eV": 1.97, "highest_plasma_frequency_eV": 4.22, "resistivity_times_mean_free_path_along_best_axis_1e-16_ohm_m2": 15.6, "resistivity_times_mean_free_path_along_worst_axis_1e-16_ohm_m2": 56.0}, "ground_state": {"method": "r²SCAN", "program": "dft", "energy_above_hull_meV_per_atom": 120, "magnetic_order": "none"}, "notes_on_the_results": {"notes": ["The plasma frequency is 4.22 eV along b, 3.46 along a and 1.97 normal to the ab plane, with a root mean square of 3.35. On their own k-mesh, these sums have 0.29 states per eV and atom at the Fermi level.", "The resistivity times λ is 15.6 × 10⁻¹⁶ Ω m² along b, 22.9 at 2° from a and 56.0 at 2° from the normal to the ab plane, with a harmonic mean of 23.8."]}, "run_times": {"this_property": ["r²SCAN single point with band energies, 5 runs (12 atoms, 225 k-points): from 12 s (bands at 111 k-points) to 23 s (bands at 749 k-points) on 16 vCPUs (AMD EPYC), summing to 83 s.", "BoltzTraP2, band interpolation and Boltzmann transport, 3 runs (12 atoms, 6 bands): from 3 s (111 irreducible k-points) to 4 s (749 irreducible k-points) on 4 vCPUs (AMD EPYC), summing to 10 s.", "Together these used 23 vCPU-minutes."]}}